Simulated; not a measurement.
{"formula": "C12H18BrNO3", "space_group": "P2_1", "property": "refractive index and optical absorption", "method": {"name": "r²SCAN+rVV10 by independent particles, moved to HSE06's gap, without excitons, local fields, phonons or spin–orbit coupling", "program": "dft", "known_error": "In our tests on three crystals of molecules or rare-gas atoms the refractive index was 6 to 9% too high, partly because their relaxed cells are denser than the measured ones."}, "notes": ["Local fields, which are strong in a molecule or a molecular ion, would lower the index most along its bonds, and can halve the birefringence, though they hardly changed a carbonate's.", "The onsets rest on HSE06's gap, which is too narrow in such crystals, and leave out excitons, which lower a real edge and so take back much of that error, or reverse it. In our two tests, that gap lay 0.3 and 0.4 eV above the measured edge of absorption.", "Coordinates of k are in the reciprocal axes of the conventional cell.", "The remaining notes are on the crystal's structure and ground state.", "In a crystal of molecules, the gap in r²SCAN+rVV10 was typically 35 to 45% narrower than by G₀W₀ in our tests."], "values": {"refractive_index_at_long_wavelengths": 1.67, "electronic_permittivity": 2.79, "refractive_index_at_589_nm": 1.7, "refractive_index_at_589_nm_by_polarisation": {"at 17° from c": 1.63, "along b": 1.73, "at 13° from a": 1.74}, "birefringence_at_long_wavelengths": 0.1, "birefringence_at_589_nm": 0.117, "abbe_number": 30, "onset_of_direct_absorption_at_1_per_μm_eV": 4.65, "onset_above_band_gap_eV": 0.22, "onset_of_direct_absorption_at_10_per_μm_eV": 4.65, "direct_absorption_at_589_nm_per_μm": 0, "efficiency_of_an_ideal_solar_cell_0.5_μm_thick_by_direct_absorption_percent": 0.0}, "structure": {"cell": {"a": 9.829, "b": 6.13, "c": 10.593, "beta": 93.26}, "sites": [["C", "2a", 0.0105, 0, 0.1231], ["C", "2a", 0.1411, 0.3247, 0.2153], ["C", "2a", 0.1407, 0.129, 0.1327], ["C", "2a", 0.1783, 0.8704, 0.4975], ["C", "2a", 0.1846, 0.6324, 0.4565], ["C", "2a", 0.2396, 0.487, 0.5649], ["C", "2a", 0.2438, 0.1009, 0.0566], ["C", "2a", 0.2396, 0.9481, 0.9491], ["C", "2a", 0.2666, 0.6138, 0.3377], ["C", "2a", 0.2823, 0.0503, 0.8282], ["C", "2a", 0.3755, 0.274, 0.3164], ["C", "2a", 0.4206, 0.634, 0.3611], ["H", "2a", 0.0399, 0.5089, 0.9714], ["H", "2a", 0.0608, 0.5615, 0.8103], ["H", "2a", 0.0298, 0.8275, 0.1439], ["H", "2a", 0.0812, 0.5797, 0.4281], ["H", "2a", 0.118, 0.8865, 0.5805], ["H", "2a", 0.1317, 0.9724, 0.422], ["H", "2a", 0.1429, 0.864, 0.9353], ["H", "2a", 0.1723, 0.4973, 0.6432], ["H", "2a", 0.2033, 0.1661, 0.7955], ["H", "2a", 0.2435, 0.3154, 0.5372], ["H", "2a", 0.2293, 0.7323, 0.2673], ["H", "2a", 0.2801, 0.9345, 0.5221], ["H", "2a", 0.2931, 0.9284, 0.7547], ["H", "2a", 0.3339, 0.2033, 0.067], ["H", "2a", 0.3414, 0.5365, 0.6012], ["H", "2a", 0.378, 0.1388, 0.8442], ["H", "2a", 0.4518, 0.716, 0.4489], ["H", "2a", 0.4678, 0.7116, 0.2824], ["O", "2a", 0.0376, 0.436, 0.2184], ["O", "2a", 0.3943, 0.0809, 0.3072], ["O", "2a", 0.4687, 0.4101, 0.3702], ["N", "2a", 0.2588, 0.3943, 0.2811], ["Br", "2a", 0.3695, 0.6999, 0.9947]], "relaxed_in": "r²SCAN+rVV10", "starting_structure": "a measured one from the Crystallography Open Database"}, "ground_state": {"method": "r²SCAN+rVV10", "program": "dft", "energy_above_hull_meV_per_atom": 182, "magnetic_order": "none"}, "notes_on_the_results": {"notes": ["Every transition is moved up by 0.93 eV, which makes the least direct gap 4.65 eV, as in HSE06. The band gap in HSE06 is 4.43 eV, and without phonons nothing is absorbed between the two.", "The transition across r²SCAN+rVV10's least direct gap, at a point near k = (0.13, 0.42, −0.08), is weak: its Kane energy 2|p|²/m is 0.82 eV, as a mean over polarisations. Several states lie at each end, and the Kane energy is summed over those at one end. The first transition at that point whose mean Kane energy is 1 eV or more lies 2.17 eV higher. But absorption is strong just above that gap, so the transition across the least direct gap doesn't describe the edge.", "Some polarisation reaches 1 per μm at 4.65 eV, and at 4.86 eV all of them do, a spread of 0.21 eV. The first polarisation lies at 37° from a and the last at 44° from c, 87° apart.", "Up to 12 eV, the mean ε₂, smoothed by 0.1 eV, has 5 peaks, of which the lowest in energy and the most prominent are 3.8 at 4.7 eV, 1.3 at 7.0 eV, 0.90 at 7.8 eV and 1.9 at 8.6 eV.", "The remaining notes are on the crystal's structure and ground state.", "Its volume ends 6% smaller than in the measured structure from which it began. The calculation leaves out thermal and zero-point expansion."]}, "run_times": {"this_property": ["HSE06 single point with band energies (70 atoms, 12 k-points, bands at 8 k-points): 51 s on 16 vCPUs (AMD EPYC).", "r²SCAN+rVV10 single point with independent-particle optics (70 atoms, 32 k-points, 16-point k-mesh for the optics, 256 bands, k·p interpolation between the k-points): 41 s on 16 vCPUs (AMD EPYC).", "r²SCAN+rVV10 single point with independent-particle optics (70 atoms, 32 k-points, 1 k-point for the optics, 103 empty bands): 40 s on 16 vCPUs (AMD EPYC).", "Together these used 35 vCPU-minutes."]}}